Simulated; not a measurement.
{"formula": "CsLiIrF6", "space_group": "P312", "property": "magnetic ground state among collinear orders", "method": {"name": "r²SCAN", "program": "The DFT code, and the DFT code for spin–orbit coupling, in r²SCAN's locally collinear form", "known_error": "On insulators without a U in our tests, it told rightly whether a magnet has a net moment or is an antiferromagnet in 124 of 135, missed measured ordered moments by 0.4 μB on average, and gave an order to 9 of 22 that really have none. Its competing phases and elements may have used any of our builds. Put on one zero, their energies agreed within 0.13 meV per atom in nine of ten, but about one magnetic run in fifty ended in another state."}, "notes": ["The moments are spins alone, and a site's is that within a sphere whose radius is about 0.4 of its atom's shortest bond. That holds only a third to three quarters of a 4d or 5d ion's spin.", "The values with spin–orbit coupling rest on a further run, with no atom moved and the spins started along c. All the others leave it out.", "The magnetic orders were compared without spin–orbit coupling, which is strong on Ir, and can change which is lowest."], "caution": "Some of these results are doubtful; see the notes after them.", "values": {"magnetic_order": "ferromagnetic", "kind_of_order_is_decided_in_this_method": false, "net_moment_μB_per_formula_unit": 1.0, "magnetisation_T": 0.073, "site_moments_μB": {"Ir": 0.51, "F": [0.06, 0.0]}, "with_spin_orbit": {"sizes_of_spin_moments_μB": {"Ir": 0.03}, "net_spin_moment_μB_per_formula_unit": 0.06}, "without_it_on_the_same_k_points": {"sizes_of_spin_moments_μB": {"Ir": 0.52}, "net_spin_moment_μB_per_formula_unit": 1.0}, "list_of_orders_from_another_structure_or_filling": [{"order": "spins opposed in none of the Ir–Ir pairs at 5.25 Å and all at 6.63 Å", "energy_meV_per_magnetic_atom": -0.1}, {"order": "parallel spins", "energy_meV_per_magnetic_atom": 0}, {"order": "spins opposed in half of the Ir–Ir pairs at 5.25 Å and none at 6.63 Å", "energy_meV_per_magnetic_atom": 0.1}, {"order": "spins opposed in all of the Ir–Ir pairs at 5.25 Å and all at 6.63 Å", "energy_meV_per_magnetic_atom": 0.2}]}, "structure": {"cell": {"a": 5.286, "c": 6.632}, "sites": [["Cs", "1a", 0, 0, 0], ["Li", "1d", "1/3", "2/3", 0.5], ["Ir", "1f", "2/3", "1/3", 0.5], ["F", "6l", 0.3735, 0.0151, 0.6632]], "relaxed_in": "r²SCAN", "starting_structure": "a calculated one from the Alexandria database"}, "ground_state": {"method": "r²SCAN", "program": "The DFT code, and the DFT code for spin–orbit coupling, in r²SCAN's locally collinear form", "energy_above_hull_meV_per_atom": 38}, "notes_on_the_results": {"notes": ["By their coarse meshes of k-points, the list's energies can be several meV off.", "The runs in the list of orders had another structure, spin state or filling of the orbitals than the ground state, so their energies don't measure the coupling of its spins.", "The lowest orders that were compared lie within 1 meV per magnetic atom of each other, so in this method the crystal would order only below about 10 K, if at all, unless other pairs of spins couple more strongly.", "The magnetic order is undecided, since the lowest states are too close to rank with confidence. One of them has opposed spins and no net moment, and the values are for another.", "No state is clearly lower than this one, of those found from 13 collinear starts. The list's distances and energies, per Ir, are from rougher runs with fewer k-points, on one structure close to the final one. With the two compared states relaxed and with the full k-points, the best other state lies 0.1 meV per Ir lower. That is so slight that parallel spins are shown by convention. In the rougher runs, an opposed order at +0.1 meV per Ir has a gap in r²SCAN that is 0.07 eV wider than parallel spins'. The list leaves out further states, from +0.3 up.", "Parallel spins gain 143 meV per Ir on leaving the crystal's symmetry, under which the electrons share a degenerate level's orbitals equally. That comes from filling some of those orbitals rather than others, together with the distortion, and mostly from the filling if the atoms hardly move.", "A distortion to a lower symmetry strains the crystal by up to 1.9% and shifts atoms by up to 0.07 Å, which is averaged out in the structure that is given. Before that averaging, Ir has 6 F (2 at 1.93, 2 at 1.94 and 2 at 1.98 Å).", "Without a U, the gap in r²SCAN of a compound with moments on an open d shell can be several times too narrow.", "The two runs' gaps are 0.86 eV with the coupling and 0.61 eV without it, and the gap that is given adds that change to the ground state's own. The spins' common axis was held where it started, and another may be lower in energy.", "With spin–orbit coupling, Ir's spin density can point many ways within each atom, and r²SCAN has no unique form for that. The run with it takes the locally collinear form, which follows the spin's direction at each point. The gap and Ir's spin can depend strongly on that choice, and on the code. The projected form, which is the DFT code's default and takes only the spin along one axis, tends to give narrower gaps, and the multicollinear form wider ones. None is known to be the most accurate.", "The integral of the spin density's size, whatever its direction, is 1.08 μB per formula unit with the coupling and 1.08 without it."]}}